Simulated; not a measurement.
{"formula": "RbPuV2O8", "space_group": "C2/m", "property": "band gap", "method": {"name": "HSE06, without phonons or spin–orbit coupling", "program": "dft", "known_error": "We have no test on such magnets, and in our tests on four magnetic dioxides of actinides HSE06 missed the measured gap by 0.3 eV on average."}, "notes": ["HSE06 with spin–orbit coupling isn't set up here for magnets.", "Spin–orbit coupling, which is left out, splits a partly filled f shell, and may change this gap markedly.", "The remaining notes are on the crystal's structure and ground state.", "A partly filled 5f shell has several states in r²SCAN, and a calculation can end in one that is up to 0.1 eV per atom above the lowest, with another gap and another ranking of the magnetic orders.", "r²SCAN puts the filled 5f levels of plutonium too high and the empty ones too low, so the real gap may be much wider than r²SCAN's, as it was by 1.5 to 2 eV in our tests of three dioxides.", "r²SCAN can choose the wrong magnetic order, or give one to a crystal that really has none."], "caution": "The crystal's structure or ground state is in some doubt; see the notes after the results.", "structure": {"cell": {"a": 9.222, "b": 5.848, "c": 8.214, "beta": 93.53}, "sites": [["Rb", "2a", 0, 0, 0], ["Pu", "2c", 0, 0, 0.5], ["V", "4i", 0.3693, 0, 0.709], ["O", "4i", 0.2257, 0, 0.5627], ["O", "4i", 0.3134, 0, 0.8913], ["O", "8j", 0.0272, 0.2519, 0.3173]], "relaxed_in": "r²SCAN", "starting_structure": "a calculated one from the Alexandria database"}, "values": {"band_gap_eV": 2.6, "gap_type": "direct", "valence_top_at": "Γ", "conduction_bottom_at": "Γ", "least_direct_gap_eV": 2.6, "band_gap_with_spin_orbit_eV": null}, "ground_state": {"method": "r²SCAN", "program": "dft", "energy_above_hull_meV_per_atom": 31, "band_gap_eV": 1.22, "magnetic_order": "ferromagnetic", "kind_of_order_is_decided_in_this_method": false}, "notes_on_the_results": {"notes": ["Both edges belong to the majority spin.", "HSE06 was started in more than one way, since it can stay in whichever state of an open shell it begins with.", "The run that is given began from a filling of the orbitals that a search in PBEsol+U had found, with a U on the d or f orbitals in its semilocal first stage alone.", "It ends 4.1 meV per atom below the state that HSE06 reaches from r²SCAN's moments alone, on the same structure.", "The remaining notes are on the crystal's structure and ground state.", "The ground state's moments on plutonium are the spins alone, without the orbital moments that spin–orbit coupling brings. The real moments on plutonium, and their order, may be quite different, or they may vanish.", "The magnetic order is undecided, since the states that were compared may fill their orbitals differently."]}, "run_times": {"this_property": ["HSE06 single point with band energies, 2 runs (12 atoms, 36 k-points, bands at 3 k-points, spin-polarised): 3.6 to 4.3 min each on 16 vCPUs (Intel Xeon).", "PBEsol+U single point, 2 runs (12 atoms, 16 k-points, spin-polarised): 9 to 51 s each on 4 vCPUs (Intel Xeon).", "PBEsol+U search for the lowest filling of the orbitals (12 atoms, 16 k-points, spin-polarised, light settings): 2.0 min on 4 vCPUs (Intel Xeon).", "Together these used 2.3 vCPU-hours."]}}